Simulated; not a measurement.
{"formula": "CaNiSn", "space_group": "Pnma", "property": "relaxed structure and formation energy", "method": {"name": "r²SCAN", "program": "dft", "known_error": "On alloys and other crystals with few anions or none in our tests, it missed measured formation enthalpies by 0.05 eV per atom and volumes by 1.5% on average. Its competing phases and elements may have used any of our builds. Put on one zero, their energies agreed within 0.13 meV per atom in nine of ten, but about one magnetic run in fifty ended in another state."}, "notes": ["A learned potential took the relaxation's first steps, and DFT finished it. No distortion of lower symmetry was looked for, except any that an order of spins or orbitals brings, so the crystal may be unstable against one.", "The values with spin–orbit coupling rest on a further run, with no atom moved. All the others leave it out.", "The hull is built from a list of measured and predicted phases of these elements, in the same method. Most of those were relaxed by a learned potential and then loosely by DFT, which in a few left the potential's cell as it was.", "In our tests the cohesive energies of 22 transition metals missed by 0.4 eV per atom on average, and a compound carries its elements' errors in proportion.", "The states at the Fermi level are averaged over about 0.1 eV.", "The formation energy is relative to fcc Ca, ferromagnetic fcc Ni and grey Sn.", "r²SCAN puts grey tin, the reference for Sn, about 0.1 eV per atom too far below white tin, the metal (against the real difference in Mehl et al., arXiv:2010.07168). So a metal's formation energy can be about 0.1 eV too high for each Sn atom, as our fit to measured intermetallics also finds, with a wide scatter. That changes its energy above the hull only where elemental Sn is a competing phase."], "values": {"formation_energy_eV_per_atom": -0.498, "energy_above_hull_meV_per_atom": 4, "cohesive_energy_eV_per_atom": 3.83, "band_gap_eV": 0.0, "states_at_fermi_level_per_eV_per_atom": 0.54, "unenhanced_sommerfeld_coefficient_mJ_per_K2_per_mol_of_atoms": 1.28, "density_g_per_cm3": 5.79, "volume_Å3_per_atom": 20.8, "magnetic_order": "none", "formation_energy_with_spin_orbit_eV_per_atom": -0.498, "band_gap_with_spin_orbit_eV": 0.0, "states_at_fermi_level_with_spin_orbit_per_eV_per_atom": 0.55, "dimensions_of_bonding": 3, "is_polar": false, "nearest_neighbours_Å": {"Ni–Sn": 2.62, "Ca–Ni": 3.03}, "neighbours": {"Ca": "6 Ni at 3.03 to 3.40 Å, 6 Sn at 3.17 to 3.28 Å and 2 Ca at 3.63 Å", "Ni": "4 Sn (1 at 2.62, 2 at 2.63 and 1 at 2.67 Å) and 6 Ca at 3.03 to 3.40 Å", "Sn": "4 Ni (1 at 2.62, 2 at 2.63 and 1 at 2.67 Å) and 6 Ca at 3.17 to 3.28 Å"}, "shortest_distances_of_other_pairs_Å": {"Sn–Sn": 3.68, "Ni–Ni": 3.82}, "lowest_mixture_of_other_formulas": [{"formula": "Ca2NiSn2", "space_group": "C2/m", "share_of_atoms": 0.833, "formation_energy_eV_per_atom": -0.602, "structure_is_from": "OQMD"}, {"formula": "Ni", "share_of_atoms": 0.167}], "energy_above_that_mixture_meV_per_atom": 4}, "structure": {"cell": {"a": 7.351, "b": 4.52, "c": 7.513}, "sites": [["Ca", "4c", 0.0176, 0.25, 0.1879], ["Ni", "4c", 0.3133, 0.25, 0.9077], ["Sn", "4c", 0.1769, 0.25, 0.5856]], "relaxed_in": "r²SCAN", "before_relaxation": {"source": "a calculated one from the Open Quantum Materials Database", "space_group": "Pnma", "cell": {"a": 7.324, "b": 4.527, "c": 7.642}, "sites": [["Ca", "4c", 0.0179, 0.25, 0.1877], ["Ni", "4c", 0.3057, 0.25, 0.9029], ["Sn", "4c", 0.1744, 0.25, 0.5814]]}}, "notes_on_the_results": {"notes": ["Another structure of this formula, one built by analogy with a form of CaNiGe, in space group P4/nmm, lies 10 meV per atom above the crystal.", "The relaxed crystal is itself among the listed phases, one built by analogy with a form of CaPdSn.", "No lower state came from starting with parallel or opposed spins."]}, "run_times": {"relaxation_and_ground_state": ["The learned potential PET-OMat, first guess at the structure, which DFT may not use (12 atoms): 8 s on 4 vCPUs (Intel Xeon).", "r²SCAN single point, 8 runs (12 atoms): from 14 s to 45 s (both of those: 128 k-points, spin-polarised, light settings) on 4 vCPUs (AMD EPYC), summing to 3.6 min.", "r²SCAN single point, 3 runs (spin-polarised, light settings): from 11 s (12 atoms, 128 k-points) to 25 s (24 atoms, 64 k-points) on 16 vCPUs (AMD EPYC), summing to 61 s.", "r²SCAN relaxation (12 atoms, 160 k-points, 5 steps): 14 s on 16 vCPUs (AMD EPYC).", "r²SCAN single point with band energies (12 atoms, 180 k-points, bands at 186 k-points): 12 s on 16 vCPUs (AMD EPYC).", "r²SCAN single point with density of states (12 atoms, 108 k-points, 864-point k-mesh for the density of states): 18 s on 16 vCPUs (AMD EPYC).", "r²SCAN+SOC single point with density of states (12 atoms, 108 k-points, 864-point k-mesh for the density of states): 52 s on 16 vCPUs (AMD EPYC).", "Together these used 57 vCPU-minutes."]}}